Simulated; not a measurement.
{"material": "amorphous Si₁₂Te₈₀Se₈", "nominal_atomic_percent": {"Se": 8.0, "Si": 12.0, "Te": 80.0}, "how_its_cells_were_made": "A learned potential (a NEP) cooled 6 melts of about 100 atoms (starting temperature 1200 K) at 0.7 K/ps, under 0.3 GPa, and another, PET-MAD, annealed them. VASP, in r²SCAN+rVV10 without spin, then relaxed each glass's atoms and volume at 0 K. The melts were cooled under a load, which was chosen to bring six trial glasses near their measured densities. So fast a quench leaves more disorder than a real glass has, and the composition may really crystallise or unmix.", "cells": 6, "density": {"method": "The volume that VASP's r²SCAN+rVV10 gave after the learned potential's quench.", "known_error": "It was about 4% under the measured density in 32 chalcogenide glasses and films.", "g_per_cm3": 5.18}, "thermal_conductivity": {"method": "Calculated by the harmonic theory of Allen and Feldman, in r²SCAN+rVV10 without spin, by our plane-wave PAW DFT code. That relaxed each cell's atoms again at its volume, to 0.003 eV/Å, and found its force constants by perturbation theory, at 300 eV and Γ. They were interpolated to 4×4×4 wavevectors, with the long-ranged forces of the Born charges. Those forces are left out in cells 2, 3, 4 and 5, and the levels there are smeared by 0.05 eV. A mode's diffusivity sums its couplings to the others by the heat flux, and we gave that sum's delta function a Gaussian's standard deviation of 0.27 to 0.28 meV, which is four spacings of the lower half of the modes. The modes have Bose–Einstein statistics, and the structure is frozen at every temperature. Anharmonicity, the long free paths of sound waves, any electrons' heat and a film's interfaces are left out.", "known_error": "It usually reads low, and it failed its check on changes. For about 35 chalcogenide glasses and films at room temperature, it gave a median of about 0.75 of the measured value, and 0.6 to 1.15 for eight in ten. Most bulk selenides read about 0.7, as did Ge₂Sb₂Te₅, the best-measured film, while one laboratory's films and two Te-rich glasses mostly read high. It followed the changes among bulk Ge–Ga–Se glasses, but among like tellurides it did worse than assuming none. Other temperatures are unchecked, and many such glasses soften or crystallise below 600 K.", "numerical_tests": "In tests on about ten chalcogenide cells, another k-point moved the value at 300 K by up to 4%, and the recommended 500 eV by about 1% at most. Leaving out the Born charges' forces lowered it by 2 to 6%. VASP's force constants, with our own sum, gave 7% more in one cell. Twice the atoms moved GeSe₂'s by −1 ± 3%.", "cautions": ["Some of these results are doubtful; see the notes after them."], "at_300_k_w_per_m_k": 0.129, "its_standard_error_over_the_cells": 0.006, "by_cell_at_300_k_w_per_m_k": {"1": 0.125, "2": 0.13, "3": 0.113, "4": 0.125, "5": 0.154, "6": 0.127}, "thermal_diffusivity_at_300_k_mm2_per_s": 0.117, "by_temperature_w_per_m_k": {"100 K": 0.123, "150 K": 0.126, "200 K": 0.128, "250 K": 0.128, "300 K": 0.129, "400 K": 0.129, "500 K": 0.129, "600 K": 0.13}, "notes_on_the_results": {"cautions": ["In cells 3, 4 and 5, some interpolated modes away from Γ are imaginary, and are left out.", "In cell 5, halving or doubling the Gaussian changes the value at 300 K by 41%.", "In cell 5, halving or doubling the Gaussian changes the value at 100 K by 43%.", "Cell 3: Its response to a field was very uneven, or off by over 10% by the program's estimate, so it was run again without the field."]}}, "minimum_thermal_conductivity": {"method": "Cahill and Pohl's formula, for comparison, with the speeds of sound from Voigt's averages of VASP's r²SCAN+rVV10 elastic constants. For those a learned potential proposed how the ions follow a strain.", "known_error": "It reads high. For about 35 chalcogenides, the value at 300 K was a median 1.3 times the measured one, and 1.1 to 2.1 for eight in ten. Such cells' Young's moduli average about 14% under the measured ones, so the speeds are probably a little low.", "longitudinal_and_transverse_speeds_km_per_s": [2.17, 1.19], "at_300_k_w_per_m_k": 0.23, "at_high_temperature_w_per_m_k": 0.23}, "thermodynamics": {"method": "Our harmonic sums over the same r²SCAN+rVV10 modes of our DFT code, at constant volume.", "known_error": "They weren't checked against measurements. They leave out anharmonicity, expansion, the glass transition and the configurational entropy.", "heat_capacity_j_per_g_k": {"100 K": 0.173, "150 K": 0.193, "200 K": 0.204, "250 K": 0.21, "300 K": 0.213, "400 K": 0.217, "500 K": 0.219, "600 K": 0.22}, "vibrational_entropy_at_300_k_j_per_k_and_mole_of_atoms": 47.7, "zero_point_energy_mev_per_atom": 22.1}, "vibrations": {"method": "Our sums over the same harmonic r²SCAN+rVV10 modes and Allen–Feldman diffusivities of our DFT code, with the cells pooled. A participation ratio is 1 where all atoms share a mode's energy equally.", "known_error": "They weren't checked against measurements. In four cells of various glasses, VASP's wavenumbers agreed within about 5 cm⁻¹ (root mean square). So small a cell describes the lowest band poorly, and overstates a localised mode's participation ratio.", "columns": ["per cent of the modes", "their mean diffusivity in mm²/s", "per cent of the conductivity at 300 K", "their mean participation ratio at Γ", "per cent of the infrared intensity at Γ, by the Born charges of cells 1 and 6"], "by_wavenumber_per_cm": {"0 to 50": [25.1, 0.274, 61.5, 0.43, 8.3], "50 to 100": [32.8, 0.11, 32.0, 0.37, 21.4], "100 to 150": [16.3, 0.031, 4.4, 0.15, 19.8], "150 to 200": [13.3, 0.014, 1.6, 0.11, 6.3], "200 to 250": [0.7, 0.004, 0.0, 0.04, 0.6], "250 to 300": [0.2, 0.0, 0.0, 0.03, 0.1], "300 to 350": [4.9, 0.007, 0.2, 0.04, 19.8], "350 to 400": [4.0, 0.005, 0.2, 0.04, 18.8], "400 to 450": [2.2, 0.002, 0.0, 0.04, 4.7], "450 to 500": [0.4, 0.0, 0.0, 0.03, 0.4]}}, "run_times": ["r²SCAN+rVV10 relaxation, perturbation theory with a field and Allen–Feldman sums in our DFT code, 3 runs (100 atoms): 3,056 to 3,434 s each on 16 vCPUs (AMD EPYC).", "r²SCAN+rVV10 relaxation, perturbation theory and Allen–Feldman sums in our DFT code, 4 runs (100 atoms): 2,544 to 3,406 s each on 16 vCPUs (AMD EPYC)."]}